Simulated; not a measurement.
{"formula": "Mg14InGa", "space_group": "P4/mmm", "property": "electric field gradients and quadrupole couplings", "method": {"name": "r²SCAN", "program": "dft", "known_error": "In our tests on 74 crystals, 83 quadrupole couplings of various elements lay typically 10% from the measured ones, and within 25% four times in five, though small ones can be far off."}, "notes": ["The gradients are for atoms at rest. Vzz is the tensor's principal value of largest size. A coupling is the size of eQVzz/h, for the isotope's tabulated quadrupole moment Q (Stone, IAEA, INDC(NDS)-0833, 2021). A site's number counts its element's sites in the structure's order.", "Spin–orbit coupling is left out, which can move the gradients at and beside In. In our tests it moved some heavy elements' by next to nothing, and Bi's in Bi₂Se₃ by over half."], "caution": "Some of these results are doubtful; see the notes after them.", "structure": {"cell": {"a": 6.288, "c": 8.883}, "sites": [["Mg", "1a", 0, 0, 0], ["Mg", "1c", 0.5, 0.5, 0], ["Mg", "2e", 0, 0.5, 0.5], ["Mg", "2f", 0, 0.5, 0], ["Mg", "8r", 0.2534, 0.2534, 0.2582], ["In", "1b", 0, 0, 0.5], ["Ga", "1d", 0.5, 0.5, 0.5]], "relaxed_in": "r²SCAN", "starting_structure": "a calculated one from the Alexandria database"}, "values": {"sites": {"Mg1": {"Vzz_1e21_V_per_m2": null}, "Mg2": {"Vzz_1e21_V_per_m2": -0.27, "asymmetry": 0.0, "isotope": "25Mg", "quadrupole_coupling_size_MHz": 1.28, "highest_NQR_line_MHz": 0.383}, "Mg3": {"Vzz_1e21_V_per_m2": -0.25, "asymmetry": 0.6, "isotope": "25Mg", "quadrupole_coupling_size_MHz": 1.22, "highest_NQR_line_MHz": 0.346}, "Mg4": {"Vzz_1e21_V_per_m2": null}, "Mg5": {"Vzz_1e21_V_per_m2": -0.11, "asymmetry": 0.72, "isotope": "25Mg", "quadrupole_coupling_size_MHz": 0.516, "highest_NQR_line_MHz": 0.143}, "In": {"Vzz_1e21_V_per_m2": 3.4, "asymmetry": 0.0, "isotope": "115In", "quadrupole_coupling_size_MHz": 63.5, "highest_NQR_line_MHz": 10.6}, "Ga": {"Vzz_1e21_V_per_m2": 1.32, "asymmetry": 0.0, "Vzz_axis": "along c", "isotope": "69Ga", "quadrupole_coupling_size_MHz": 5.44, "highest_NQR_line_MHz": 2.72}}}, "ground_state": {"method": "r²SCAN", "program": "dft", "energy_above_hull_meV_per_atom": 26, "magnetic_order": "none"}, "notes_on_the_results": {"notes": ["In 10²¹ V/m², Vzz comes out as −0.08 (asymmetry 0.00) at Mg1 and −0.04 (asymmetry 0.64) at Mg4. That isn't given as a value, since it changes much with the k-points.", "At Ga, a coarser mesh of k-points changes the gradient by 20%.", "By Löwdin's projections, Ga's p orbital along the axis of Vzz holds 1.21 electrons, and the two across it 1.21 each on average. These counts move charge from anions to cations, so they compare only between sites with like neighbours, and to about 0.03 electron. In our tests an imbalance of under 0.2 electron followed the gradient poorly.", "At Mg2, Mg3, Mg5 and In, a coarser mesh of k-points may change the gradient by up to a quarter, or by 0.04 × 10²¹ V/m² where it is small."]}, "run_times": {"this_property": ["r²SCAN single point with electric field gradients (16 atoms, 490 k-points): 20 s on 16 vCPUs (Intel Xeon).", "r²SCAN single point with electric field gradients (16 atoms, 256 k-points): 38 s on 4 vCPUs (Intel Xeon).", "r²SCAN single point (16 atoms, 640 k-points): 30 s on 16 vCPUs (Intel Xeon).", "Together these used 16 vCPU-minutes."]}}